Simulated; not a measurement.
{"formula": "BiMn2O5", "space_group": "Pbam", "property": "relaxed structure and ground state", "method": {"name": "r²SCAN0", "program": "dft", "in_general": "The crystal is relaxed with density functional theory in a plane-wave PAW code, using r²SCAN0, a hybrid of r²SCAN with a quarter of exact exchange, with spin. DFT starts from a learned potential's guess (PET-MAD or PET-OMat) where that lies near the starting structure, and from the starting structure too where the guess goes far. A few collinear magnetic orders are tried wherever a moment survives, and the relaxation keeps the starting symmetry unless such an order lowers it. All this is at 0 K, for perfectly ordered crystals, without zero-point energy, spin–orbit coupling, a Hubbard U or long-range dispersion forces. Here r²SCAN relaxes each crystal first and searches its magnetic orders. r²SCAN0 then relaxes it again on a coarser k-mesh, and its energy is corrected to the usual mesh by the change that r²SCAN shows between the two. In HSE06, where we tested it, that leaves an error of about 2 meV per atom in an insulator, and up to 20 in a metal. Where both functionals give a crystal no moments and a gap of over 0.15 eV, and r²SCAN shows that the coarser mesh displaces its structure, that is corrected in the same way.", "caveats": ["Spin–orbit coupling, which is left out, may narrow this gap. In our tests on 266 insulators with bismuth, pooled over methods from PBE and r²SCAN to hybrids and G₀W₀, it took 0.45 eV off the gap in the median, and up to 1.7."]}, "caution": "Some of these results are doubtful; see the notes after them.", "structure": {"cell": {"a": 7.555, "b": 8.483, "c": 5.714}, "sites": [["Bi", "4g", 0.1626, 0.336, 0], ["Mn", "4e", 0, 0, 0.2601], ["Mn", "4h", 0.0919, 0.6498, 0.5], ["O", "4f", 0, 0.5, 0.2861], ["O", "4g", 0.1522, 0.0552, 0], ["O", "4h", 0.1413, 0.0744, 0.5], ["O", "8i", 0.1138, 0.8024, 0.2544]], "relaxed_in": "r²SCAN0", "starting_structure": "a measured one from the Crystallography Open Database", "before_relaxation": {"space_group": "Pbam", "cell": {"a": 7.54, "b": 8.534, "c": 5.766}, "sites": [["Bi", "4g", 0.1597, 0.3357, 0], ["Mn", "4e", 0, 0, 0.262], ["Mn", "4h", 0.093, 0.646, 0.5], ["O", "4f", 0, 0.5, 0.281], ["O", "4g", 0.147, 0.075, 0], ["O", "4h", 0.147, 0.082, 0.5], ["O", "8i", 0.114, 0.824, 0.25]]}}, "values": {"volume_Å3_per_atom": 11.44, "density_g_per_cm3": 7.23, "formation_energy_eV_per_atom": -1.719, "band_gap_eV": 3.88, "least_direct_gap_eV": 3.88, "magnetic_order": "antiferromagnetic", "net_spin_moment_μB_per_formula_unit": 0.0, "largest_atomic_spin_moment_μB": 3.32}, "measured": ["Measured at an unlisted temperature: a = 7.540 Å, b = 8.534 Å and c = 5.766 Å (Niizeki and Wachi, Zeitschrift für Kristallographie 127, 173, 1968; COD 9008146). The relaxed volume is 1.3% smaller. In the measured cell, the relaxed fractional coordinates put every atom within 0.19 Å of its measured place."], "notes_on_the_results": {"notes": ["Relaxed BiMn₂O₅: space group Pbam, 32 atoms in the primitive cell, 11.44 Å³ per atom, 7.23 g/cm³", "Neighbours: Bi has 8 O (6 at 2.25 to 2.47 and 2 at 2.80 Å). Mn1 has 6 O (2 at 1.85, 2 at 1.88 and 2 at 1.94 Å) [MnO₆ octahedron, angles 80 to 98°]. Mn2 has 5 O (2 at 1.89, 2 at 1.92 and 1 at 2.11 Å) [MnO₅ square pyramid]. O1 and O2 have 2 Mn at 1.89 to 1.94 Å (100° apart) and 2 Bi at 2.33 to 2.47 Å. O3 has 3 Mn (2 at 1.85 and 1 at 2.11 Å, the nearest two 96° apart). O4 has 2 Mn at 1.88 and 1.92 Å (123° apart) and 2 Bi at 2.25 and 2.80 Å. The shortest Mn–Mn distance is 2.74 Å, Bi–Mn 3.26 Å and Bi–Bi 3.71 Å.", "DFT ends in this structure both from the starting structure and from a learned potential's guess.", "Formation energy: −1.719 eV per atom, from rhombohedral Bi (space group R-3m), antiferromagnetic δ-Mn (space group Im-3m, not its usual form) and O₂ molecules.", "Magnetism: antiferromagnetic, with no net moment. Spins are parallel out to 2.74 Å, and opposed in all of the Mn2–Mn2 pairs at 2.90 Å and in all of the Mn1–Mn1 pairs at 2.97 Å. The moments within atomic spheres, whose radii are about 0.4 of each atom's shortest bond and so grow with it, are Mn1 ±2.57, Mn2 ±3.32, O3 ±0.04 μB. r²SCAN searched the magnetic orders from 45 collinear starts, and its best with opposed spins was then relaxed in r²SCAN0, as were parallel spins. In r²SCAN0 it lies 6.8 meV per Mn below them. In r²SCAN itself, the best order with opposed spins lies 25 meV per Mn below parallel spins.", "This order shifts atoms by up to 0.01 Å, which is averaged out in the structure above.", "r²SCAN had relaxed the crystal to 11.55 Å³ per atom.", "Band gap (r²SCAN0): 3.88 eV, direct. That is in the zone of the magnetic cell, which is twice as large as the crystal's primitive cell and folds its bands. Spin–orbit coupling, which is left out, may narrow this gap. In our tests on 266 insulators with bismuth, pooled over methods from PBE and r²SCAN to hybrids and G₀W₀, it took 0.45 eV off the gap in the median, and up to 1.7. On this structure r²SCAN's gap is 1.76 eV, and direct."]}, "run_times": {"this_calculation": ["The learned potential PET-OMat, first guess at the structure, which DFT may not use (32 atoms): 13 s on 4 vCPUs (AMD EPYC).", "r²SCAN single point, 20 runs (spin-polarised): from 19 s (32 atoms, 12 k-points) to 9.4 min (64 atoms, 64 k-points) on 4 vCPUs, summing to 29 min.", "r²SCAN single point, 40 runs (spin-polarised): from 6 s (32 atoms, 36 k-points, light settings) to 87 s (64 atoms, 75 k-points) on 16 vCPUs, summing to 18 min.", "r²SCAN single point (64 atoms, 64 k-points, spin-polarised): 4 s on one H100 GPU.", "r²SCAN relaxation, 2 runs (32 atoms, spin-polarised, 7 steps): 18 s (24 k-points) and 21 s (48 k-points) on 16 vCPUs (AMD EPYC).", "r²SCAN relaxation, 4 runs (spin-polarised): from 77 s (32 atoms, 24 k-points, 7 steps) to 2.3 min (32 atoms, 24 k-points, 6 steps) on 4 vCPUs (Intel Xeon), summing to 7.9 min.", "r²SCAN relaxation (64 atoms, 18 k-points, spin-polarised, 8 steps): 5 s on one H100 GPU.", "r²SCAN0 single point (64 atoms, 6 k-points, spin-polarised): 97 s on 32 vCPUs (AMD EPYC).", "r²SCAN0 single point (32 atoms, 12 k-points, spin-polarised): 84 s on 16 vCPUs (AMD EPYC).", "PBEsol+U single point, 8 runs (spin-polarised): from 11 s to 18 s (both of those: 32 atoms, 8 k-points) on 4 vCPUs (AMD EPYC), summing to 2.1 min.", "PBEsol+U search for the lowest filling of the orbitals, 2 runs (spin-polarised, light settings): 22 s (32 atoms, 8 k-points) and 57 s (64 atoms, 4 k-points) on 4 vCPUs (AMD EPYC).", "r²SCAN0 single point (64 atoms, 6 k-points, spin-polarised): 7.6 min on 32 vCPUs (AMD EPYC).", "r²SCAN0 single point (32 atoms, 12 k-points, spin-polarised): 5.5 min on 16 vCPUs (AMD EPYC).", "r²SCAN0 relaxation (64 atoms, 6 k-points, spin-polarised, 7 steps): 4.0 min on 32 vCPUs (AMD EPYC).", "r²SCAN0 relaxation (32 atoms, 12 k-points, spin-polarised, 7 steps): 3.2 min on 16 vCPUs (AMD EPYC).", "r²SCAN single point with band energies, 3 runs (64 atoms, 75 k-points, spin-polarised): from 2.0 min (bands at 27 k-points) to 3.4 min (bands at 59 k-points) on 16 vCPUs (AMD EPYC), summing to 7.4 min.", "r²SCAN0 single point with band energies (64 atoms, 8 k-points, bands at 2 k-points, spin-polarised): 2.6 min on 32 vCPUs (AMD EPYC).", "Together these used 21 vCPU-hours and 9 s of an H100."]}}